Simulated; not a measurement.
{"formula": "RbCaLaBr6", "space_group": "P-31c", "property": "vacancy", "of": {"defect": "Br vacancy", "charge": 0}, "method": {"name": "r²SCAN+rVV10 supercell, relaxed in a fixed cell", "program": "dft", "known_error": "In 25 pure metals the vacancy's energy was 0.3 eV from the measured one on average and up to 1.1 eV off, and five vacancies other than O's in compounds with a gap were 0.2 to 1.1 eV too low; no alloy or metallic compound was checked, and of magnetic compounds only two oxides, whose O vacancies were 0.3 and 0.9 eV too high."}, "notes": ["Only the neutral defect was calculated, though in a crystal with a gap a charged one may cost less.", "The remaining notes are on the crystal's structure and ground state.", "The gap of a halide in r²SCAN+rVV10 is typically 25 to 35% too narrow, by our tests."], "values": {"formation_energy_with_its_atom_put_in_its_element_eV": null, "element_as": null, "change_of_net_moment_muB": null}, "structure": {"cell": {"a": 7.597, "c": 14.003}, "sites": [["Rb", "2b", 0, 0, 0], ["Ca", "2c", "1/3", "2/3", 0.25], ["La", "2d", "2/3", "1/3", 0.25], ["Br", "12i", 0.0058, 0.3776, 0.1308]], "relaxed_in": "r²SCAN+rVV10", "starting_structure": "a calculated one from the Alexandria database"}, "ground_state": {"method": "r²SCAN+rVV10", "program": "dft", "energy_above_hull_meV_per_atom": 59, "magnetic_order": "none"}, "notes_on_the_results": {"notes": ["Its energy isn't settled. Of the 56 atoms over 5.1 Å away, it moves 3 by more than the 0.5 Å that is allowed. The largest such move is Br's 0.58 Å, so the supercell may be too small for it, or the crystal unstable. In a supercell of 72 atoms that repeats every 14.0 Å, the calculation gave 4.01 eV for the vacancy, against solid Br₂ (space group Cmce). The cell's net moment changed by 1.00 μB. A lone vacancy's energy in this crystal may be very different, so nothing here counts as a value. A learned potential (PET-OMat) gave DFT its first guess."]}, "run_times": {"this_property": ["The learned potential PET-OMat, relaxations of a supercell with a vacancy (71 atoms, 1 defect position): 65 s on 16 vCPUs (AMD EPYC).", "r²SCAN+rVV10 relaxation in a fixed cell, 5 runs (3 k-points): from 85 s (71 atoms, 9 steps) to 2.4 min (71 atoms, spin-polarised, 7 steps) on 16 vCPUs, summing to 9.2 min.", "r²SCAN+rVV10 single point, 7 runs: from 29 s (71 atoms, 3 k-points, spin-polarised) to 2.5 min (71 atoms, 2×2×2 k-mesh, spin-polarised) on 16 vCPUs, summing to 7.8 min.", "r²SCAN+rVV10 single point, 2 runs (18 atoms): 18 s (12 k-points) and 24 s (32 k-points) on 4 vCPUs (Intel Xeon).", "Together these used 4.9 vCPU-hours.", "Its runs, timed or not, include those on the perfect crystal, but not any shared ones behind its element's energy."]}}